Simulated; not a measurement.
{"formula": "LiPd5Tl2", "space_group": "I4/mmm", "property": "optical response and colour of a metal", "method": {"name": "r²SCAN", "program": "dft", "known_error": "In our tests on 21 metals, its reflectance near 633 nm missed the measured one by 4 percentage points in the median, but by 19 to 28 in copper, TiN and AuAl₂, and in an earlier test by 38 in VN."}, "notes": ["The spectrum is that of independent particles, without local fields or spin–orbit coupling. The free electrons' damping isn't calculated, but taken as 0.1 eV. The transitions between bands are smeared by 0.1 eV, and their lifetimes, which would smooth peaks and dips, are left out.", "A reflectance is a flat surface's at normal incidence, and the colour is that of its mirror reflection in daylight. They and ε are means over polarisations. The film is free-standing and has that mean ε, and the sunlight is AM1.5G. The sphere is far smaller than the wavelength, and a value for a range is a mean over photon energy.", "The lowest plasmon is taken as the first energy at which ε₁ rises through zero with an ε₂ under 2, or under 5 if that zero is sharp."], "values": {"unscreened_plasma_energy_of_free_electrons_eV": 4.54, "least_unscreened_plasma_energy_over_polarisations_eV": 4.2, "polarisation_of_plasmon_and_onset": "along c", "lowest_plasmon_eV": null, "interband_onset_eV": null, "reflectance_percent": {"450 nm": 58, "550 nm": 61, "633 nm": 66, "650 nm": 68}, "permittivity_at_633_nm": {"ε1": -11, "ε2": 19}, "interband_ε2": {"0.5 eV": 34, "0.75 eV": 33, "1 eV": 45, "1.25 eV": 43, "1.5 eV": 38, "2 eV": 18, "3 eV": 9.6, "5 eV": 5.1}, "plasmonic_quality_−ε1/ε2_at_633_nm": 0.6, "colour_CIELAB": {"L*": 83, "a*": 2, "b*": 4, "C*": 4}, "sunlight_absorbed_by_an_opaque_piece_percent": 35, "daylight_through_a_10_nm_film_percent": 25, "width_of_hyperbolic_range_eV": 0.0, "absorption_of_a_small_sphere_in_water_um2_per_um3": {"400 to 700 nm": 19, "700 to 1350 nm": 3.5}, "mean_interband_ε2_from_800_to_2500_nm": 39}, "structure": {"cell": {"a": 5.851, "c": 7.671}, "sites": [["Li", "2a", 0, 0, 0], ["Pd", "2b", 0, 0, 0.5], ["Pd", "8f", 0.25, 0.25, 0.25], ["Tl", "4c", 0, 0.5, 0]], "relaxed_in": "r²SCAN", "starting_structure": "a calculated one from the Alexandria database"}, "ground_state": {"method": "r²SCAN", "program": "dft", "energy_above_hull_meV_per_atom": 12, "magnetic_order": "none"}, "notes_on_the_results": {"notes": ["The free electrons' plasma energy is 4.54 eV (4.2 across c and 5.2 along c). The plasmon is given for light polarised along c, where the crystal conducts best. That polarisation's ε₁ first rises through zero at 7.67 eV, but with an ε₂ of 2.3 that is too damped to count as a plasmon. With such a loss a zero counts only if its width is under a fifth of its energy, and this one's width is 3.63 eV. That polarisation has no plasmon up to 24 eV.", "Up to 8 eV, the mean ε₂ of the transitions between bands has a local peak of 49 at 1.1 eV. For light polarised along c, the ε₂ of the transitions between bands is already over 1 at 0.3 eV, the lowest energy that is looked at, so no onset is given.", "The absorption of a small sphere of it in water has no strong, clear peak between 0.5 and 5 eV, but rises to 93 μm² per μm³ by 5 eV. The sphere's plasmon needs ε₁ near −3.5 and a small ε₂.", "From 7.04 eV to 7.66 eV, ε₁ is negative for one polarisation and positive for another, and that is the widest of several such stretches. But to count as hyperbolic it has to be larger in size than ε₂ in both, and no such range is 0.05 eV wide. Within that stretch it comes nearest at 7.36 eV, where ε is 0.28 + 2.6i across c and −0.25 + 2.4i along c."]}, "run_times": {"this_property": ["r²SCAN single point with independent-particle optics (8 atoms, 8×8×8 k-mesh, 125 bands, k·p interpolation between the k-points): 85 s on 4 vCPUs (Intel Xeon)."]}}